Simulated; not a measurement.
{"formula": "Y2Ti2O7", "space_group": "Fd-3m", "property": "the optical frequencies, with the atoms that move in each", "method": {"name": "lattice dynamics at Γ, starting from the crystal as relaxed in BLYP", "program": "our DFT code", "run_in": "BLYP", "as_run": ["Our DFT code calculated the vibrations at Γ by perturbation theory in BLYP, for the relaxed crystal."], "in_general": "The harmonic frequencies at the zone centre of the primitive cell are calculated in the ground state's own method and magnetic order, for a metal or an insulator. They leave out the longitudinal shift, anharmonicity and the rest of the zone, so they can't show that a crystal is stable. Against 15 or more crystals' measurements, r²SCAN's and HSE06's highest frequency was typically 2 or 3% off, more if soft. Our DFT code gives the force constants, or VASP the forces on displaced atoms, from which our own scripts take them. The scripts impose the crystal's symmetry and the acoustic sum rule, and find the modes.", "caveats": ["An imaginary frequency means that in BLYP the crystal would distort along that vibration."]}, "notes": ["Our DFT code calculated the vibrations at Γ by perturbation theory in BLYP, for the relaxed crystal."], "caution": "Some of these results are doubtful; see the notes after them.", "values": {"lowest_optical_vibration_at_Γ_in_cm⁻¹": -91, "highest_vibration_at_Γ_without_the_longitudinal_shift_in_cm⁻¹": 734}, "structure": {"origin_choice": 2, "cell": {"a": 10.248}, "sites": [["Y", "16c", 0, 0, 0], ["Ti", "16d", 0.5, 0.5, 0.5], ["O", "8a", 0.125, 0.125, 0.125], ["O", "48f", 0.4207, 0.125, 0.125]], "relaxed_in": "BLYP", "starting_structure": "a measured one from the Crystallography Open Database"}, "notes_on_the_results": {"notes": ["Optical vibrations at Γ in cm⁻¹, each with the element that has the largest share of its kinetic energy: 91i (×3, 72% Ti), 81i (×3, 98% Ti), 25i (×3, 97% Y), 58 (×2, 89% Y), 86 (×3, 61% Y), 165 (×3, 54% O), 173 (×2, 74% O), 233 (×3, 68% O), 243 (×3, 100% O), 267 (51% O), 273 (×3, 100% O), 279 (×3, 100% O), 297 (×2, 100% O), 336 (×3, 60% Ti), 372 (50% Y), 401 (45% Ti), 412 (×3, 86% O), 419 (×3, 100% O), 450 (×2, 74% Ti), 481 (100% O), 496 (×3, 100% O), 510 (×3, 68% O), 541 (×3, 100% O), 543 (×3, 100% O), 734 (×3, 100% O). In a polar crystal these are the transverse frequencies.", "An imaginary frequency means that in BLYP the crystal would distort along that vibration. Moving the atoms along the vibration at 91i cm⁻¹ would lower the space group to I4_1md, R3m or Ima2, or further, depending on how its components are combined.", "By site, the lowest vibration's kinetic energy is 72% Ti and 22% O2.", "With an imaginary vibration, no element's frequency in step with its copies is given, nor the root mean square of all."]}, "run_times": {"this_calculation": ["Our DFT code, BLYP DFPT Γ-point phonons with their ground state (22 atoms, 4×4×4 k-mesh): 76 s on 16 vCPUs (Intel Xeon)."]}}